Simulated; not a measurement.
{"formula": "Zn2Ge3O8", "space_group": "P4_332", "property": "relaxed structure and formation energy", "method": {"name": "r²SCAN", "program": "dft", "known_error": "On oxides and halides in our tests, it missed measured formation enthalpies by 0.07 eV per atom and volumes by 1% on average. Its competing phases and elements may have used one too. Put on one zero, their energies agreed within 0.13 meV per atom in nine of ten, but about one magnetic run in fifty ended in another state."}, "notes": ["A learned potential took the relaxation's first steps, and DFT finished it. No distortion of lower symmetry was looked for, except any that an order of spins or orbitals brings, so the crystal may be unstable against one.", "The hull is built from a list of measured and predicted phases of these elements, in the same method. Most of those were relaxed by a learned potential and then loosely by DFT, which in a few left the potential's cell as it was.", "A label such as O1 counts that element's sites, in the structure's order.", "The formation energy is relative to hcp Zn, diamond Ge and O₂ molecules.", "Our list of phases has no other structure of this formula, so none was compared.", "The gap in r²SCAN is typically 20 to 30% too narrow, by our tests."], "structure": {"cell": {"a": 8.217}, "sites": [["Zn", "8c", 0.0026, 0.0026, 0.0026], ["Ge", "12d", 0.125, 0.3714, 0.8786], ["O", "8c", 0.3877, 0.3877, 0.3877], ["O", "24e", 0.0986, 0.1394, 0.3959]], "relaxed_in": "r²SCAN", "before_relaxation": {"source": "a calculated one from the Materials Project", "space_group": "P4_332", "cell": {"a": 8.346}, "sites": [["Zn", "8c", 0.0017, 0.0017, 0.0017], ["Ge", "12d", 0.125, 0.3707, 0.8793], ["O", "8c", 0.3883, 0.3883, 0.3883], ["O", "24e", 0.0985, 0.1396, 0.3956]]}}, "values": {"formation_energy_eV_per_atom": -1.778, "energy_above_hull_meV_per_atom": 5, "cohesive_energy_eV_per_atom": 4.65, "band_gap_eV": 3.35, "gap_is_direct": false, "least_direct_gap_eV": 3.37, "density_g_per_cm3": 5.71, "volume_Å3_per_atom": 10.67, "magnetic_order": "none", "dimensions_of_bonding": 3, "is_polar": false, "nearest_neighbours_Å": {"Ge–O": 1.82, "Zn–O": 1.94}, "neighbours": {"Zn": "4 O (3 at 1.94 and 1 at 2.00 Å) [ZnO₄ tetrahedron, angles 105 to 113°]", "Ge": "6 O (2 at 1.82, 2 at 1.90 and 2 at 1.98 Å) [GeO₆ octahedron, angles 80 to 103°]", "O1": "3 Ge at 1.98 Å and 1 Zn at 2.00 Å", "O2": "2 Ge at 1.82 and 1.90 Å and 1 Zn at 1.94 Å"}, "shortest_distances_of_other_pairs_Å": {"Ge–Ge": 2.93, "Zn–Ge": 3.35, "Zn–Zn": 3.49}, "lowest_mixture_of_other_formulas": [{"formula": "Zn2GeO4", "space_group": "P4_122", "share_of_atoms": 0.538, "formation_energy_eV_per_atom": -1.753, "structure_is_from": "Alexandria"}, {"formula": "GeO2", "space_group": "P4_2/mnm", "share_of_atoms": 0.462, "formation_energy_eV_per_atom": -1.818, "structure_is_from": "the Materials Project"}], "energy_above_that_mixture_meV_per_atom": 5}, "measured": ["Measured: density 5.72 g/cm³ (ordered spinel, X-ray density).", "Measured: volume 10.65 Å³/atom (diffraction)."], "notes_on_the_results": {"notes": ["Through its 4 O, Zn shares corners with 9 Ge. Through its 6 O, Ge shares edges with 4 Ge, and corners with 6 Zn.", "The Zn₂GeO₄ in the mixture lies 8 meV per atom below a measured form, which is in space group R-3 (COD 9014631).", "The relaxed crystal is itself among the listed phases, one from the Materials Project, and the Materials Project or the COD lists a sample in its space group.", "No moments survive from a start with parallel spins.", "The band gap is indirect, from M to Γ. The least direct gap lies at Γ."]}, "run_times": {"relaxation_and_ground_state": ["The learned potential PET-MAD, first guess at the structure, which DFT may not use (52 atoms): 12 s on 4 vCPUs (AMD EPYC).", "r²SCAN single point, 2 runs (52 atoms): 18 s (3×3×3 k-mesh, spin-polarised) and 20 s (5×5×5 k-mesh) on 16 vCPUs (AMD EPYC).", "r²SCAN relaxation (52 atoms, 3×3×3 k-mesh, 6 steps): 17 s on 16 vCPUs (AMD EPYC).", "r²SCAN single point with band energies, 2 runs (52 atoms, 3×3×3 k-mesh): 18 s (bands at 20 k-points) and 24 s (bands at 26 k-points) on 16 vCPUs (AMD EPYC).", "Together these used 27 vCPU-minutes."]}}